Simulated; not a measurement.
{"material": "MgGa₂ on 6H-SiC(000-1)", "family": "contacts to silicon carbide", "design": {"semiconductor": "6H-SiC", "face": "(000-1)", "contact": "MgGa2"}, "name": "MgGa₂ on 6H-SiC(000-1)", "semiconductor": "6H-SiC", "semiconductor_face": "(000-1)", "contact": "MgGa2", "contact_structure": "relaxed from COD 1523559", "contact_space_group": "P6_3/mmc", "spin": "none, so any magnetic order is left out", "terminating_element": null, "segregated_element": null, "method": "Periodic cells of alternating semiconductor and contact, each with two interfaces and its own orientation of the contact, which takes the strain. The learned potential PET-MAD chose each cell's endings and arrangement. Our DFT code then relaxed all but the semiconductor's middle in r²SCAN (PAW, 480 eV). A barrier joins r²SCAN's Fermi level to the bulk's HSE06 band edges through the electrostatic potential in that middle, with spin–orbit coupling in the valence edge. It is the named face's, and the interface energy is the mean of that face's and the opposite one's. The interface energy is against the bulk semiconductor and the strained contact, whose strain energy is the learned potential's, at the chemical potentials given, which are in the middle of any range that is left free, and against the pure element for any added atoms. That with no reservoir has each cell at the potentials that favour it least, of those that the two crystals allow. A relaxation has settled once its forces are under 0.12 eV/Å and the next step promises under 0.03 eV, or once they are under 0.35 eV/Å and two steps have gained under 0.03 eV.", "check_against_measurements": {"summary": "This method failed its comparison with measurements on such contacts. Against 8 published barriers of cleanly laid or reacted contacts on bare 6H-SiC, it was 0.39 eV off (root mean square), and 0.18 eV too high on average. Seven more, on oxygen-covered 3C-SiC, were 0.71 eV too low. Over all 15, the difference between two contacts was 0.51 eV off, which is worse than the 0.41 eV of predicting none, and had the right sign in only 12 of 23 pairs that differ by 0.2 eV or more. Most compounds, and interface energies, are unchecked. The calculated gaps are 0.11 to 0.14 eV under the measured ones in Hara's thesis (Kyoto University). So these values are this method's, and aren't known to be a real contact's.", "properties": {}}, "notes": ["on this polar face the barrier is rough, as the potential's slope in the semiconductor's middle is followed in a straight line to the face", "every interface is clean and at 0 K; the search lets the outer 3 to 4 Å of each crystal mix, which for a reactive metal can take up most or all of the contact, as that may be only 11 Å thick", "the search is short and can miss the lowest arrangement, and the barriers have no image lowering or band bending", "the k-mesh is shifted to leave out the zone's centre, so states at a band's very edge aren't sampled; a negative barrier means that the Fermi level lies in the band, and its size is rough", "VASP supplied the band edges' small steps from the k-mesh to the true extrema, and the spin–orbit shift", "the search could add or remove outer atoms, so the element that meets the contact needn't be the one that usually ends this face"], "electron_barrier_eV": 1.88, "hole_barrier_eV": 1.03, "hse06_band_gap_eV": 2.91, "interface_energy_J_per_m2": 1.36, "interface_energy_with_no_reservoir_J_per_m2": 1.37, "values_are": "means over the cells", "cells_without_a_result": 0, "barrier_standard_error_eV": 0.34, "barrier_standard_error_is": "from these cells' scatter", "chemical_potentials_against_the_elements_eV": {"Si": -0.36, "C": -0.36, "Mg": -0.22, "Ga": -0.11}, "cells": [{"contact_face": "(0001)", "contact_strains_percent": [-4.9, -4.9], "area_angstrom2": 57.4, "formula": "C63Ga33Mg17Si63", "electron_barrier_eV": 1.54, "hole_barrier_eV": 1.37, "interface_energy_J_per_m2": 1.17, "rough_electron_barrier_at_the_opposite_face_eV": 1.31, "k_mesh": [4, 4, 1], "largest_force_eV_per_angstrom": 0.097, "relaxation_settled": true, "thickest_mixed_layer_angstrom": 0.0, "contact_atoms": 50, "contact_atoms_over_3.6_angstrom_from_the_semiconductors": 36, "structure_from_the_learned_potential": {"lattice_angstrom": [[6.153, 5.329, 0.0], [-7.692, 2.664, 0.0], [1.799, -1.407, 38.945]], "species": ["Mg", "Mg", "Mg", "Mg", "Ga", "Ga", "Ga", "Ga", "Ga", "Ga", "Ga", "Ga", "Ga", "Si", "Si", "Si", "Si", "Si", "Si", "Si", "C", "C", "C", "C", "C", "C", "C", "Si", "Si", "Si", "Si", "Si", "Si", "Si", "C", "C", "C", "C", "C", "C", "C", "Si", "Si", "Si", "Si", "Si", "Si", "Si", "C", "C", "C", "C", "C", "C", "C", "Si", "Si", "Si", "Si", "Si", "Si", "Si", "C", "C", "C", "C", "C", "C", "C", "Si", "Si", "Si", "Si", "Si", "Si", "Si", "C", "C", "C", "C", "C", "C", "C", "Si", "Si", "Si", "Si", "Si", "Si", "Si", "C", "C", "C", "C", "C", "C", "C", "Si", "Si", "Si", "Si", "Si", "Si", "Si", "C", "C", "C", "C", "C", "C", "C", "Si", "Si", "Si", "Si", "Si", "Si", "Si", "C", "C", "C", "C", "C", "C", "C", "Si", "Si", "Si", "Si", "Si", "Si", "Si", "C", "C", "C", "C", "C", "C", "C", "Mg", "Mg", "Mg", "Mg", "Mg", "Ga", "Ga", "Ga", "Ga", "Ga", "Ga", "Ga", "Ga", "Mg", "Mg", "Mg", "Mg", "Ga", "Ga", "Ga", "Ga", "Ga", "Ga", "Ga", "Ga", "Mg", "Mg", "Mg", "Mg", "Ga", "Ga", "Ga", "Ga", "Ga", "Ga", "Ga", "Ga"], "cartesian_positions_angstrom": [[-1.077, 6.998, -15.453], [3.045, 5.185, -15.09], [-1.386, 2.706, -15.008], [-3.504, 4.937, -14.875], [1.348, 2.962, -14.395], [-4.468, 2.215, -14.368], [4.796, 4.382, -12.914], [-1.504, 4.67, -12.894], [1.254, 4.897, -12.839], [-0.053, 1.516, -12.807], [-4.99, 4.168, -12.787], [-2.683, 1.378, -12.776], [-0.257, 7.146, -12.762], [1.529, 4.475, -10.418], [4.63, 4.43, -10.416], [-1.541, 4.451, -10.414], [-4.634, 4.424, -10.384], [-3.055, 1.76, -10.383], [0.006, 1.776, -10.372], [-0.001, 7.115, -10.347], [3.07, 3.555, -9.808], [-3.077, 3.549, -9.79], [-0.0, 3.562, -9.781], [-1.527, 0.874, -9.748], [1.547, 6.234, -9.75], [-1.539, 6.213, -9.746], [-6.16, 3.556, -9.724], [3.072, 3.553, -7.891], [0.001, 3.56, -7.88], [-3.075, 3.549, -7.88], [-1.533, 0.882, -7.863], [1.543, 6.218, -7.861], [-1.538, 6.218, -7.861], [-6.154, 3.552, -7.845], [-3.082, 5.327, -7.263], [-1.535, 2.667, -7.259], [3.08, 5.322, -7.253], [1.536, 2.669, -7.25], [0.001, 5.33, -7.249], [-4.61, 2.664, -7.246], [-1.538, 7.992, -7.236], [-4.608, 2.666, -5.349], [-3.078, 5.33, -5.358], [-1.539, 2.667, -5.355], [0.0, 5.329, -5.35], [0.002, -0.0, -5.343], [1.541, 2.672, -5.351], [3.078, 5.329, -5.353], [-6.149, 3.556, -4.721], [3.08, 3.554, -4.722], [-3.074, 3.557, -4.721], [-1.54, 6.216, -4.719], [-1.538, 0.89, -4.721], [-0.001, 3.552, -4.722], [1.539, 6.217, -4.72], [-6.153, 3.553, -2.831], [3.077, 3.553, -2.831], [-3.077, 3.553, -2.831], [-1.538, 6.217, -2.831], [-1.538, 0.888, -2.831], [0.0, 3.553, -2.831], [1.538, 6.217, -2.831], [0.0, 1.776, -2.204], [1.538, 4.441, -2.204], [-4.615, 4.441, -2.204], [4.615, 4.441, -2.204], [-3.077, 1.776, -2.204], [-1.538, 4.441, -2.204], [0.0, 7.105, -2.204], [0.0, 1.776, -0.317], [1.538, 4.441, -0.317], [-4.615, 4.441, -0.317], [4.615, 4.441, -0.317], [-3.077, 1.776, -0.317], [-1.538, 4.441, -0.317], [0.0, 7.105, -0.317], [-4.615, 2.664, 0.307], [-3.077, 5.329, 0.307], [-1.538, 2.664, 0.307], [0.0, 5.329, 0.307], [0.0, 0.0, 0.307], [1.538, 2.664, 0.307], [3.077, 5.329, 0.307], [-4.615, 2.664, 2.2], [-3.077, 5.329, 2.2], [-1.538, 2.664, 2.2], [0.0, 5.329, 2.2], [0.0, 0.0, 2.2], [1.538, 2.664, 2.2], [3.077, 5.329, 2.2], [0.0, 1.776, 2.831], [1.538, 4.441, 2.831], [-4.615, 4.441, 2.831], [4.615, 4.441, 2.831], [-3.077, 1.776, 2.831], [-1.538, 4.441, 2.831], [0.0, 7.105, 2.831], [-0.005, 1.774, 4.719], [1.537, 4.438, 4.717], [-4.613, 4.438, 4.719], [4.617, 4.438, 4.722], [-3.08, 1.777, 4.716], [-1.536, 4.442, 4.723], [0.002, 7.104, 4.718], [-6.155, 3.555, 5.344], [3.076, 3.548, 5.349], [-3.072, 3.553, 5.346], [-1.534, 6.217, 5.356], [-1.548, 0.889, 5.343], [0.003, 3.55, 5.348], [1.536, 6.21, 5.341], [1.531, 6.201, 7.221], [-1.541, 0.894, 7.23], [-6.152, 3.557, 7.233], [-3.07, 3.55, 7.236], [-0.002, 3.545, 7.242], [3.077, 3.539, 7.241], [-1.545, 6.221, 7.249], [-4.612, 2.646, 7.821], [3.071, 5.315, 7.842], [-0.002, 0.015, 7.84], [-1.535, 2.667, 7.874], [-0.007, 5.319, 7.869], [1.538, 2.668, 7.89], [-3.078, 5.323, 7.882], [-4.593, 2.656, 9.691], [3.088, 5.325, 9.717], [-0.006, 0.056, 9.732], [-0.036, 5.32, 9.77], [-1.533, 2.664, 9.787], [1.529, 2.635, 9.803], [-3.033, 5.318, 9.796], [1.544, 6.199, 10.406], [-1.569, 0.876, 10.38], [-6.11, 3.531, 10.382], [-3.093, 3.532, 10.395], [-1.53, 6.279, 10.38], [-0.001, 3.552, 10.463], [3.089, 3.551, 10.473], [-0.001, 7.14, 11.782], [1.722, 4.576, 11.974], [-4.588, 4.387, 11.953], [-2.888, 1.902, 11.982], [4.752, 4.49, 11.99], [-0.484, 3.359, 12.62], [-1.942, 5.009, 13.776], [-4.753, 2.376, 14.064], [-0.884, 1.309, 14.0], [1.374, 3.5, 14.547], [2.906, 5.714, 14.512], [-1.06, 7.281, 14.18], [-4.221, 4.721, 14.763], [0.405, 5.773, 15.936], [4.747, 4.129, 16.102], [-2.303, 2.88, 15.858], [1.251, 1.075, 16.063], [3.045, 5.904, 17.332], [-0.887, 7.213, 17.977], [0.274, 3.32, 17.295], [-4.055, 4.561, 17.565], [2.398, 3.858, 18.536], [-1.602, 4.862, 17.862], [-0.854, 1.196, 18.225], [-4.624, 2.22, 18.354], [0.318, 5.302, 19.833], [4.821, 3.897, 19.871], [-2.357, 3.108, 19.891], [1.61, 1.517, 19.788], [2.36, 3.825, 21.232], [-1.672, 5.015, 21.789], [-0.808, 1.115, 20.95], [-4.67, 2.165, 21.129], [3.216, 5.994, 22.074], [-0.871, 7.364, 21.929], [0.06, 3.233, 21.918], [-4.138, 4.427, 22.065]]}, "structure_relaxed_in_r2scan": {"lattice_angstrom": [[6.153, 5.329, 0.0], [-7.692, 2.664, 0.0], [1.861, -1.402, 38.967]], "species": ["Mg", "Mg", "Mg", "Mg", "Ga", "Ga", "Ga", "Ga", "Ga", "Ga", "Ga", "Ga", "Ga", "Si", "Si", "Si", "Si", "Si", "Si", "Si", "C", "C", "C", "C", "C", "C", "C", "Si", "Si", "Si", "Si", "Si", "Si", "Si", "C", "C", "C", "C", "C", "C", "C", "Si", "Si", "Si", "Si", "Si", "Si", "Si", "C", "C", "C", "C", "C", "C", "C", "Si", "Si", "Si", "Si", "Si", "Si", "Si", "C", "C", "C", "C", "C", "C", "C", "Si", "Si", "Si", "Si", "Si", "Si", "Si", "C", "C", "C", "C", "C", "C", "C", "Si", "Si", "Si", "Si", "Si", "Si", "Si", "C", "C", "C", "C", "C", "C", "C", "Si", "Si", "Si", "Si", "Si", "Si", "Si", "C", "C", "C", "C", "C", "C", "C", "Si", "Si", "Si", "Si", "Si", "Si", "Si", "C", "C", "C", "C", "C", "C", "C", "Si", "Si", "Si", "Si", "Si", "Si", "Si", "C", "C", "C", "C", "C", "C", "C", "Mg", "Mg", "Mg", "Mg", "Mg", "Ga", "Ga", "Ga", "Ga", "Ga", "Ga", "Ga", "Ga", "Mg", "Mg", "Mg", "Mg", "Ga", "Ga", "Ga", "Ga", "Ga", "Ga", "Ga", "Ga", "Mg", "Mg", "Mg", "Mg", "Ga", "Ga", "Ga", "Ga", "Ga", "Ga", "Ga", "Ga"], "cartesian_positions_angstrom": [[-1.208, 7.112, -15.359], [3.107, 5.209, -15.092], [-1.355, 2.699, -15.052], [-3.468, 4.969, -14.837], [1.364, 2.99, -14.356], [-4.52, 2.228, -14.482], [4.763, 4.356, -12.927], [-1.442, 4.602, -12.88], [1.378, 4.923, -12.822], [-0.047, 1.45, -12.84], [-4.939, 4.141, -12.776], [-2.756, 1.521, -12.789], [-0.193, 7.092, -12.768], [1.531, 4.468, -10.408], [4.622, 4.422, -10.426], [-1.536, 4.447, -10.412], [-4.633, 4.417, -10.384], [-3.067, 1.773, -10.38], [0.005, 1.769, -10.39], [0.002, 7.114, -10.356], [3.068, 3.546, -9.802], [-3.075, 3.553, -9.775], [0.001, 3.554, -9.78], [-1.534, 0.872, -9.758], [1.545, 6.227, -9.742], [-1.537, 6.214, -9.752], [-6.162, 3.551, -9.724], [3.072, 3.551, -7.887], [-0.002, 3.553, -7.881], [-3.077, 3.551, -7.875], [-1.536, 0.879, -7.872], [1.54, 6.219, -7.859], [-1.541, 6.215, -7.868], [-6.158, 3.552, -7.85], [-3.082, 5.327, -7.253], [-1.538, 2.66, -7.253], [3.077, 5.324, -7.249], [1.536, 2.668, -7.248], [-0.001, 5.327, -7.247], [-4.613, 2.666, -7.238], [-1.541, 7.989, -7.235], [-4.614, 2.665, -5.348], [-3.08, 5.328, -5.354], [-1.538, 2.663, -5.355], [-0.001, 5.328, -5.352], [-0.001, -0.002, -5.347], [1.538, 2.667, -5.352], [3.077, 5.326, -5.352], [-6.154, 3.553, -4.72], [3.076, 3.552, -4.719], [-3.075, 3.552, -4.721], [-1.54, 6.215, -4.72], [-1.54, 0.888, -4.72], [-0.001, 3.552, -4.72], [1.539, 6.216, -4.721], [-6.153, 3.553, -2.831], [3.077, 3.553, -2.831], [-3.077, 3.553, -2.831], [-1.538, 6.217, -2.831], [-1.538, 0.888, -2.831], [0.0, 3.553, -2.831], [1.538, 6.217, -2.831], [0.0, 1.776, -2.204], [1.538, 4.441, -2.204], [-4.615, 4.441, -2.204], [4.615, 4.441, -2.204], [-3.077, 1.776, -2.204], [-1.538, 4.441, -2.204], [0.0, 7.105, -2.204], [0.0, 1.776, -0.317], [1.538, 4.441, -0.317], [-4.615, 4.441, -0.317], [4.615, 4.441, -0.317], [-3.077, 1.776, -0.317], [-1.538, 4.441, -0.317], [0.0, 7.105, -0.317], [-4.615, 2.664, 0.307], [-3.077, 5.329, 0.307], [-1.538, 2.664, 0.307], [0.0, 5.329, 0.307], [0.0, 0.0, 0.307], [1.538, 2.664, 0.307], [3.077, 5.329, 0.307], [-4.615, 2.664, 2.2], [-3.077, 5.329, 2.2], [-1.538, 2.664, 2.2], [0.0, 5.329, 2.2], [0.0, 0.0, 2.2], [1.538, 2.664, 2.2], [3.077, 5.329, 2.2], [0.0, 1.776, 2.831], [1.538, 4.441, 2.831], [-4.615, 4.441, 2.831], [4.615, 4.441, 2.831], [-3.077, 1.776, 2.831], [-1.538, 4.441, 2.831], [0.0, 7.105, 2.831], [-0.001, 1.776, 4.719], [1.539, 4.436, 4.72], [-4.612, 4.439, 4.719], [4.614, 4.44, 4.724], [-3.078, 1.776, 4.72], [-1.536, 4.441, 4.722], [-0.003, 7.106, 4.721], [-6.152, 3.557, 5.343], [3.077, 3.546, 5.35], [-3.072, 3.553, 5.348], [-1.539, 6.216, 5.353], [-1.542, 0.89, 5.345], [0.001, 3.55, 5.351], [1.534, 6.211, 5.339], [1.531, 6.202, 7.222], [-1.538, 0.894, 7.234], [-6.153, 3.556, 7.23], [-3.068, 3.552, 7.24], [0.001, 3.548, 7.243], [3.076, 3.543, 7.242], [-1.543, 6.219, 7.248], [-4.612, 2.648, 7.819], [3.07, 5.319, 7.838], [0.0, 0.015, 7.84], [-1.531, 2.666, 7.877], [-0.005, 5.319, 7.871], [1.538, 2.667, 7.887], [-3.08, 5.327, 7.88], [-4.595, 2.657, 9.689], [3.086, 5.325, 9.714], [-0.001, 0.054, 9.729], [-0.034, 5.322, 9.771], [-1.53, 2.666, 9.79], [1.532, 2.632, 9.8], [-3.032, 5.316, 9.788], [1.544, 6.2, 10.405], [-1.571, 0.873, 10.38], [-6.11, 3.533, 10.383], [-3.094, 3.532, 10.392], [-1.53, 6.277, 10.381], [0.005, 3.55, 10.479], [3.094, 3.55, 10.468], [-0.001, 7.15, 11.783], [1.714, 4.567, 11.938], [-4.582, 4.375, 11.93], [-2.901, 1.897, 11.968], [4.748, 4.496, 11.953], [-0.474, 3.328, 12.644], [-1.945, 5.049, 13.732], [-4.732, 2.392, 14.026], [-0.876, 1.262, 14.046], [1.362, 3.517, 14.534], [2.923, 5.712, 14.485], [-1.002, 7.277, 14.231], [-4.185, 4.74, 14.735], [0.524, 5.84, 15.996], [4.775, 4.165, 16.112], [-2.419, 2.836, 15.906], [1.331, 1.061, 16.094], [3.073, 5.87, 17.45], [-0.866, 7.214, 17.998], [0.182, 3.307, 17.079], [-4.025, 4.592, 17.568], [2.269, 3.793, 18.472], [-1.612, 4.888, 17.895], [-0.826, 1.205, 18.228], [-4.623, 2.25, 18.314], [0.334, 5.325, 19.851], [4.747, 3.955, 19.86], [-2.383, 3.058, 19.876], [1.601, 1.472, 19.794], [2.305, 3.782, 21.182], [-1.69, 5.016, 21.719], [-0.807, 1.139, 21.005], [-4.675, 2.216, 21.207], [3.199, 5.948, 21.992], [-0.853, 7.357, 21.885], [0.06, 3.282, 21.959], [-4.108, 4.467, 22.12]]}}, {"contact_face": "(10-10)", "contact_strains_percent": [1.5, -4.9], "area_angstrom2": 57.4, "formula": "C63Ga25Mg13Si63", "electron_barrier_eV": 2.22, "hole_barrier_eV": 0.69, "interface_energy_J_per_m2": 1.54, "rough_electron_barrier_at_the_opposite_face_eV": 1.07, "k_mesh": [4, 4, 1], "largest_force_eV_per_angstrom": 0.043, "relaxation_settled": true, "thickest_mixed_layer_angstrom": 0.0, "contact_atoms": 38, "contact_atoms_over_3.6_angstrom_from_the_semiconductors": 24, "structure_from_the_learned_potential": {"lattice_angstrom": [[6.153, 5.329, 0.0], [-7.692, 2.664, 0.0], [-3.888, 0.36, 35.003]], "species": ["Ga", "Ga", "Ga", "Ga", "Ga", "Ga", "Ga", "Mg", "Mg", "Ga", "Mg", "Si", "Si", "Si", "Si", "Si", "Si", "Si", "C", "C", "C", "C", "C", "C", "C", "Si", "Si", "Si", "Si", "Si", "Si", "Si", "C", "C", "C", "C", "C", "C", "C", "Si", "Si", "Si", "Si", "Si", "Si", "Si", "C", "C", "C", "C", "C", "C", "C", "Si", "Si", "Si", "Si", "Si", "Si", "Si", "C", "C", "C", "C", "C", "C", "C", "Si", "Si", "Si", "Si", "Si", "Si", "Si", "C", "C", "C", "C", "C", "C", "C", "Si", "Si", "Si", "Si", "Si", "Si", "Si", "C", "C", "C", "C", "C", "C", "C", "Si", "Si", "Si", "Si", "Si", "Si", "Si", "C", "C", "C", "C", "C", "C", "C", "Si", "Si", "Si", "Si", "Si", "Si", "Si", "C", "C", "C", "C", "C", "C", "C", "Si", "Si", "Si", "Si", "Si", "Si", "Si", "C", "C", "C", "C", "C", "C", "C", "Ga", "Ga", "Ga", "Ga", "Ga", "Mg", "Mg", "Ga", "Ga", "Ga", "Ga", "Mg", "Mg", "Mg", "Mg", "Ga", "Ga", "Ga", "Ga", "Ga", "Ga", "Ga", "Ga", "Mg", "Mg", "Mg", "Mg"], "cartesian_positions_angstrom": [[-3.844, 4.876, -14.83], [-4.676, 2.37, -14.768], [0.502, 3.96, -14.51], [-1.42, 0.498, -14.447], [-0.301, 7.624, -12.883], [4.714, 3.908, -12.901], [-0.93, 4.934, -12.754], [2.15, 2.696, -12.741], [2.169, 5.738, -12.826], [-0.5, 2.094, -12.87], [-3.252, 3.373, -12.55], [-0.013, 7.133, -10.403], [4.604, 4.403, -10.41], [-3.092, 1.746, -10.436], [1.557, 4.432, -10.415], [-1.49, 4.467, -10.363], [-4.63, 4.446, -10.383], [-0.017, 1.798, -10.398], [-3.056, 3.552, -9.794], [-1.546, 0.87, -9.804], [1.519, 6.222, -9.766], [-1.535, 6.234, -9.755], [0.016, 3.558, -9.748], [-6.172, 3.569, -9.755], [3.08, 3.55, -9.73], [-3.07, 3.552, -7.881], [-1.54, 0.883, -7.886], [1.532, 6.22, -7.873], [-6.16, 3.559, -7.865], [-1.537, 6.223, -7.859], [0.007, 3.554, -7.858], [3.078, 3.553, -7.855], [-4.614, 2.67, -7.265], [-1.536, 2.66, -7.264], [-3.072, 5.326, -7.252], [3.075, 5.335, -7.257], [-0.001, 5.331, -7.247], [-1.543, 7.998, -7.25], [1.54, 2.666, -7.241], [-4.613, 2.666, -5.356], [-3.074, 5.327, -5.35], [-1.538, 2.663, -5.355], [0.001, 5.33, -5.348], [-0.001, 0.002, -5.349], [1.54, 2.665, -5.345], [3.077, 5.332, -5.352], [-6.152, 3.552, -4.723], [3.079, 3.554, -4.723], [-3.076, 3.551, -4.724], [-1.538, 6.218, -4.722], [-1.538, 0.889, -4.723], [-0.001, 3.552, -4.723], [1.539, 6.219, -4.724], [-6.153, 3.553, -2.831], [3.077, 3.553, -2.831], [-3.077, 3.553, -2.831], [-1.538, 6.217, -2.831], [-1.538, 0.888, -2.831], [0.0, 3.553, -2.831], [1.538, 6.217, -2.831], [0.0, 1.776, -2.204], [1.538, 4.441, -2.204], [-4.615, 4.441, -2.204], [4.615, 4.441, -2.204], [-3.077, 1.776, -2.204], [-1.538, 4.441, -2.204], [0.0, 7.105, -2.204], [0.0, 1.776, -0.317], [1.538, 4.441, -0.317], [-4.615, 4.441, -0.317], [4.615, 4.441, -0.317], [-3.077, 1.776, -0.317], [-1.538, 4.441, -0.317], [0.0, 7.105, -0.317], [-4.615, 2.664, 0.307], [-3.077, 5.329, 0.307], [-1.538, 2.664, 0.307], [0.0, 5.329, 0.307], [0.0, 0.0, 0.307], [1.538, 2.664, 0.307], [3.077, 5.329, 0.307], [-4.615, 2.664, 2.2], [-3.077, 5.329, 2.2], [-1.538, 2.664, 2.2], [0.0, 5.329, 2.2], [0.0, 0.0, 2.2], [1.538, 2.664, 2.2], [3.077, 5.329, 2.2], [0.0, 1.776, 2.831], [1.538, 4.441, 2.831], [-4.615, 4.441, 2.831], [4.615, 4.441, 2.831], [-3.077, 1.776, 2.831], [-1.538, 4.441, 2.831], [0.0, 7.105, 2.831], [-0.002, 1.774, 4.728], [1.537, 4.438, 4.724], [-4.616, 4.44, 4.726], [4.615, 4.44, 4.726], [-3.073, 1.772, 4.726], [-1.538, 4.44, 4.725], [0.002, 7.103, 4.724], [-6.155, 3.549, 5.347], [3.075, 3.554, 5.346], [-3.077, 3.549, 5.343], [-1.537, 6.218, 5.345], [-1.538, 0.883, 5.357], [-0.001, 3.55, 5.347], [1.54, 6.214, 5.345], [-3.072, 3.543, 7.239], [3.073, 3.556, 7.242], [1.539, 6.209, 7.242], [-1.531, 6.219, 7.243], [-6.159, 3.546, 7.244], [-0.001, 3.548, 7.249], [-1.538, 0.883, 7.265], [-3.076, 5.327, 7.835], [-4.62, 2.658, 7.849], [-1.537, 2.659, 7.862], [1.543, 2.656, 7.852], [0.003, 5.329, 7.857], [-1.535, 7.985, 7.888], [3.07, 5.328, 7.882], [-3.079, 5.319, 9.719], [-4.624, 2.662, 9.739], [1.527, 2.674, 9.76], [-0.002, 5.305, 9.768], [6.137, 5.323, 9.824], [-1.51, 2.646, 9.793], [3.09, 5.348, 9.814], [-3.076, 3.541, 10.302], [-1.546, 6.178, 10.364], [3.078, 3.552, 10.345], [-6.148, 3.561, 10.377], [-1.534, 0.886, 10.404], [0.011, 3.549, 10.34], [1.517, 6.23, 10.391], [-3.295, 3.566, 12.276], [-1.686, 5.87, 12.373], [3.426, 3.403, 12.33], [-5.958, 3.722, 12.395], [1.451, 6.512, 12.415], [0.364, 3.756, 12.418], [-1.444, 0.902, 12.552], [-0.824, 7.41, 14.061], [2.716, 5.22, 14.169], [-1.692, 3.59, 14.134], [1.931, 2.792, 14.429], [-0.554, 1.494, 15.449], [-4.372, 2.847, 14.87], [0.278, 5.001, 15.461], [-3.018, 5.999, 15.287], [1.828, 1.856, 16.731], [-2.132, 3.435, 16.704], [-0.612, 7.419, 16.711], [3.069, 6.242, 16.515], [0.206, 3.431, 17.855], [-3.77, 4.892, 17.96], [1.094, 5.929, 18.012], [4.71, 4.79, 17.795], [-2.76, 1.916, 19.247], [-5.836, 3.306, 19.34], [-1.376, 5.481, 19.116], [2.535, 3.96, 19.704]]}, "structure_relaxed_in_r2scan": {"lattice_angstrom": [[6.153, 5.329, 0.0], [-7.692, 2.664, 0.0], [-4.03, 0.396, 34.887]], "species": ["Ga", "Ga", "Ga", "Ga", "Ga", "Ga", "Ga", "Mg", "Mg", "Ga", "Mg", "Si", "Si", "Si", "Si", "Si", "Si", "Si", "C", "C", "C", "C", "C", "C", "C", "Si", "Si", "Si", "Si", "Si", "Si", "Si", "C", "C", "C", "C", "C", "C", "C", "Si", "Si", "Si", "Si", "Si", "Si", "Si", "C", "C", "C", "C", "C", "C", "C", "Si", "Si", "Si", "Si", "Si", "Si", "Si", "C", "C", "C", "C", "C", "C", "C", "Si", "Si", "Si", "Si", "Si", "Si", "Si", "C", "C", "C", "C", "C", "C", "C", "Si", "Si", "Si", "Si", "Si", "Si", "Si", "C", "C", "C", "C", "C", "C", "C", "Si", "Si", "Si", "Si", "Si", "Si", "Si", "C", "C", "C", "C", "C", "C", "C", "Si", "Si", "Si", "Si", "Si", "Si", "Si", "C", "C", "C", "C", "C", "C", "C", "Si", "Si", "Si", "Si", "Si", "Si", "Si", "C", "C", "C", "C", "C", "C", "C", "Ga", "Ga", "Ga", "Ga", "Ga", "Mg", "Mg", "Ga", "Ga", "Ga", "Ga", "Mg", "Mg", "Mg", "Mg", "Ga", "Ga", "Ga", "Ga", "Ga", "Ga", "Ga", "Ga", "Mg", "Mg", "Mg", "Mg"], "cartesian_positions_angstrom": [[-3.767, 4.87, -14.725], [-4.636, 2.308, -14.744], [0.57, 4.004, -14.471], [-1.273, 0.524, -14.43], [-0.225, 7.362, -12.881], [4.656, 3.968, -12.884], [-1.128, 4.829, -12.847], [2.159, 2.698, -12.727], [2.262, 5.696, -12.827], [-0.499, 2.18, -12.868], [-3.357, 3.282, -12.532], [-0.011, 7.139, -10.396], [4.608, 4.403, -10.397], [-3.094, 1.744, -10.417], [1.559, 4.434, -10.423], [-1.497, 4.465, -10.373], [-4.637, 4.45, -10.388], [-0.024, 1.801, -10.407], [-3.058, 3.555, -9.796], [-1.543, 0.866, -9.802], [1.513, 6.218, -9.76], [-1.532, 6.227, -9.758], [0.01, 3.557, -9.754], [-6.182, 3.57, -9.756], [3.084, 3.553, -9.724], [-3.071, 3.554, -7.882], [-1.542, 0.88, -7.884], [1.529, 6.216, -7.871], [-6.166, 3.562, -7.866], [-1.537, 6.22, -7.861], [0.005, 3.556, -7.864], [3.077, 3.553, -7.854], [-4.618, 2.67, -7.264], [-1.537, 2.659, -7.261], [-3.073, 5.326, -7.247], [3.073, 5.334, -7.251], [-0.004, 5.329, -7.242], [-1.544, 7.995, -7.246], [1.536, 2.668, -7.24], [-4.615, 2.668, -5.357], [-3.075, 5.328, -5.35], [-1.539, 2.662, -5.356], [-0.001, 5.33, -5.348], [-0.003, 0.001, -5.349], [1.537, 2.666, -5.347], [3.076, 5.332, -5.351], [-6.154, 3.553, -4.725], [3.077, 3.554, -4.724], [-3.076, 3.552, -4.726], [-1.539, 6.218, -4.722], [-1.539, 0.889, -4.723], [-0.002, 3.553, -4.723], [1.538, 6.22, -4.726], [-6.153, 3.553, -2.831], [3.077, 3.553, -2.831], [-3.077, 3.553, -2.831], [-1.538, 6.217, -2.831], [-1.538, 0.888, -2.831], [0.0, 3.553, -2.831], [1.538, 6.217, -2.831], [0.0, 1.776, -2.204], [1.538, 4.441, -2.204], [-4.615, 4.441, -2.204], [4.615, 4.441, -2.204], [-3.077, 1.776, -2.204], [-1.538, 4.441, -2.204], [0.0, 7.105, -2.204], [0.0, 1.776, -0.317], [1.538, 4.441, -0.317], [-4.615, 4.441, -0.317], [4.615, 4.441, -0.317], [-3.077, 1.776, -0.317], [-1.538, 4.441, -0.317], [0.0, 7.105, -0.317], [-4.615, 2.664, 0.307], [-3.077, 5.329, 0.307], [-1.538, 2.664, 0.307], [0.0, 5.329, 0.307], [0.0, 0.0, 0.307], [1.538, 2.664, 0.307], [3.077, 5.329, 0.307], [-4.615, 2.664, 2.2], [-3.077, 5.329, 2.2], [-1.538, 2.664, 2.2], [0.0, 5.329, 2.2], [0.0, 0.0, 2.2], [1.538, 2.664, 2.2], [3.077, 5.329, 2.2], [0.0, 1.776, 2.831], [1.538, 4.441, 2.831], [-4.615, 4.441, 2.831], [4.615, 4.441, 2.831], [-3.077, 1.776, 2.831], [-1.538, 4.441, 2.831], [0.0, 7.105, 2.831], [-0.0, 1.778, 4.727], [1.54, 4.443, 4.723], [-4.614, 4.443, 4.726], [4.617, 4.444, 4.725], [-3.073, 1.776, 4.725], [-1.536, 4.443, 4.725], [0.002, 7.107, 4.723], [-6.154, 3.553, 5.346], [3.078, 3.558, 5.345], [-3.075, 3.554, 5.343], [-1.536, 6.221, 5.345], [-1.536, 0.887, 5.356], [0.002, 3.555, 5.348], [1.542, 6.219, 5.345], [-3.067, 3.552, 7.235], [3.077, 3.563, 7.239], [1.544, 6.218, 7.238], [-1.528, 6.228, 7.239], [-6.154, 3.554, 7.241], [0.003, 3.555, 7.246], [-1.535, 0.892, 7.26], [-3.073, 5.336, 7.837], [-4.614, 2.668, 7.848], [-1.534, 2.668, 7.863], [1.55, 2.664, 7.853], [0.007, 5.339, 7.852], [-1.53, 7.993, 7.887], [3.074, 5.336, 7.883], [-3.072, 5.331, 9.72], [-4.615, 2.673, 9.736], [1.53, 2.685, 9.755], [0.004, 5.318, 9.754], [6.143, 5.337, 9.817], [-1.505, 2.659, 9.784], [3.099, 5.36, 9.81], [-3.07, 3.555, 10.313], [-1.536, 6.19, 10.366], [3.082, 3.566, 10.358], [-6.141, 3.573, 10.377], [-1.525, 0.901, 10.396], [0.016, 3.563, 10.326], [1.524, 6.24, 10.392], [-3.264, 3.556, 12.284], [-1.689, 5.865, 12.355], [3.429, 3.419, 12.327], [-5.944, 3.708, 12.379], [1.483, 6.57, 12.39], [0.412, 3.859, 12.358], [-1.378, 0.94, 12.526], [-0.82, 7.403, 14.034], [2.773, 5.234, 14.094], [-1.613, 3.562, 14.093], [1.854, 2.758, 14.338], [-0.656, 1.367, 15.49], [-4.336, 2.808, 14.826], [0.318, 4.991, 15.39], [-3.018, 5.986, 15.213], [1.793, 1.841, 16.63], [-2.147, 3.392, 16.617], [-0.611, 7.369, 16.624], [3.017, 6.121, 16.501], [0.148, 3.354, 17.798], [-3.816, 4.806, 17.881], [1.038, 5.865, 17.957], [4.733, 4.735, 17.725], [-2.837, 1.946, 19.23], [-5.945, 3.337, 19.311], [-1.383, 5.414, 19.089], [2.479, 3.991, 19.562]]}}], "run_times": ["structure search with the learned potential PET-MAD, 2 runs (164 to 176 atoms): 931 to 1,042 s each on 16 vCPUs (AMD EPYC).", "r²SCAN relaxation in our DFT code, 2 runs (164 to 176 atoms): 140 to 219 s each on 16 vCPUs (Intel Xeon).", "r²SCAN single point in our DFT code (176 atoms): 625 s on 16 vCPUs (Intel Xeon).", "r²SCAN single point in our DFT code (164 atoms): 170 s on 16 vCPUs (Intel Xeon)."]}